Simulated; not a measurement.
{"formula": "Ba3Pd", "space_group": "Imm2", "property": "orbital make-up of the electronic states", "method": {"name": "r²SCAN+rVV10, with Löwdin's projections of the states", "program": "our DFT code", "known_error": "In our tests on 61 crystals, our DFT code and VASP agreed within 0.05 eV on a centre and 1 point on a share nine times in ten, but another choice of orbitals often changes a share by 10 to 60% of itself, and typically moves a centre by 0.1 eV, or by 0.3 for an early metal's d and 0.7 for a metal's p."}, "notes": ["Our DFT code projects the states on free atoms' orbitals, made orthogonal by Löwdin's method, and our own script averages over energy, so counts and shares are approximate.", "A shell's centre is the mean energy of the middle 80% of its filled states, over all its element's atoms, and its marks are the means around their 10% and 90% points. Its count includes its share of the bonds, so a formally empty shell has one too.", "Energies are from the Fermi level, and states are counted down to −12 eV, or −17 for Ba 5p. A shell may have gaps between its marks, so its centre is a mean and needn't be a level. Weight in a distant band can pull a mark far out, and the centre too.", "Densities of states are of both spins, and are converged to about 5%, except beside narrow peaks and in dips. Those at the Fermi level are averaged over about 0.1 eV, so beside a steep edge they take in its tail.", "The rest of the states lies in shells that aren't named, such as most elements' outer s, or in no orbital, as between the atoms. Most metals' empty p shells aren't projected on, so their neighbours' counts and shares take in part of that weight.", "The empty d shell of Ba is projected on for the shares, and not for the counts.", "The d shell of Ba is wide enough to take in part of the neighbours' states, so its weight at the Fermi level can be too high.", "These states are calculated without spin–orbit coupling, which would split Ba 5p."], "values": {"filled_shells": {"Ba 5p": {"electrons_per_atom": 6.0, "centre_eV": -14.4, "lower_mark_eV": -14.6, "upper_mark_eV": -14.2}, "Pd 4d": {"electrons_per_atom": 9.7, "centre_eV": -2.77, "lower_mark_eV": -3.0, "upper_mark_eV": -2.6}}, "states_at_the_fermi_level_per_eV_per_atom": 0.57, "mean_states_per_eV_per_atom_in_ranges_from_the_fermi_level": {"−1.5 to 0 eV": 0.66, "−0.3 to 0 eV": 0.84, "0 to 0.3 eV": 0.67, "0 to 1.5 eV": 1.31}, "shares_at_the_fermi_level_percent": {"Ba 5d": 84, "Pd 4d": 2, "the rest": 14}, "states_at_the_fermi_level_per_eV_per_atom_of_its_element": {"Ba 5d": 0.64, "Pd 4d": 0.05}}, "structure": {"cell": {"a": 4.149, "b": 12.311, "c": 7.496}, "sites": [["Ba", "2a", 0, 0, 0], ["Ba", "4d", 0, 0.168, 0.4892], ["Pd", "2b", 0, 0.5, 0.8143]], "relaxed_in": "r²SCAN+rVV10", "starting_structure": "a calculated one from the Alexandria database"}, "ground_state": {"method": "r²SCAN+rVV10", "program": "our DFT code", "energy_above_hull_meV_per_atom": null, "magnetic_order": "ferrimagnetic", "kind_of_order_is_decided_in_this_method": false}, "notes_on_the_results": {"notes": ["Within 1.5 eV of the Fermi level the density of states, per eV and atom and averaged over about 0.1 eV, is highest (1.72) at +1.20 eV. Within 1.5 eV of the Fermi level it is lowest (0.19) at −1.40 eV.", "The remaining notes are on the crystal's structure and ground state.", "The magnetic order is undecided, since the lowest states are too close to rank with confidence. The spin density's absolute value adds up to 1.28 μB per formula unit, and the moments within atomic spheres, without their signs, to 0.01. Before it's relaxed, this state lies 6.5 meV per atom below the one without spin. DFT often gives a metal weak moments that the real one lacks, so this one's may not be real.", "The energy above the hull has no value, since the competing phases weren't searched for spins that no one atom holds, which could lower them too. The crystal's state without spin lies at least 81 meV per atom above the hull, by our list of measured and predicted phases in the same method, and perhaps much more. Another structure of this formula, one built by analogy with a form of Ca₃Pd, in space group Pnma, lies 53 meV per atom below the crystal's state without spin."]}, "run_times": {"this_property": ["Our DFT code, r²SCAN+rVV10 single point with density of states, 4 runs (4 atoms, 9×9×9 k-mesh, 17×17×17 k-mesh for the density of states, spin-polarised): 3.0 to 19 min each on 16 vCPUs (Intel Xeon), summing to 35 min.", "Of these, the runs added for the analysis of the shells (methods run: r²SCAN+rVV10) used 3.3 vCPU-hours.", "Of these, the runs added for the analysis of the Fermi level (methods run: r²SCAN+rVV10) used 5.9 vCPU-hours.", "A calculation may also rest on runs that weren't added for it."]}}